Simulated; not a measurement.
{"series": "on hydroxylated monoclinic HfO₂(-111), with 2.3 terminal OH and 2.3 bridging OH per nm²: first MMe₃ binds at O–H and loses Me as CH₄; and in this step H₂O replaces the grafted group's Me with OH, releasing CH₄", "what_changes": "the central atom M", "about": "These values are gathered from the members' own records, and the series may have further members that aren't given here. A pair of members is compared in the methods that have both. The methods disagree on it if two put it in opposite orders, each by more than any stated margin, and it's otherwise too close to tell if one is within that margin. Signs are counted likewise. A percentage is null where the mean size is within the margin. Agreement between methods doesn't show that they're right.", "quantities": [{"quantity": "the barrier from the lowest earlier minimum on the surface to the saddle, in eV", "methods_and_checks": ["Plane-wave PAW DFT on slabs in VASP 6.6.1, with no zero-point terms. A learned potential proposed the structures, r²SCAN+rVV10 converged them, and any other method is a single point on those. This sort of step missed our check against measurements. Against 4 measured apparent activation energies, of silanes with silica's OH and of water with Al–CH₃, with zero-point terms added, r²SCAN+rVV10 was off by 0.27 eV on average (31% of their mean size), and too low in 2. On the same structures the error was 0.26 eV (30%) in HSE06-D3(BJ), 0.28 eV (33%) in rev-vdW-DF2, 0.48 eV (56%) in RPBE. Of 5 differences over 0.3 eV between those cases, r²SCAN+rVV10 had the right sign in 3, and was off by 0.45 eV (55%) on average. One reference was measured in supercritical CO₂, and one is our slope through two measured rates. No barrier of a metal precursor, or on a nitride, was checked. As a rough test of energies, one molecule's ligand exchanges in r²SCAN+rVV10 released this share of a whole cycle's measured heat, which includes the film's condensation: 72% for Al₂O₃. These checks, and any counts of repeated searches, are from calculations in our DFT code, another code. On our DFT code's structures for 81 cases, VASP's barriers and energies differed from that code's by a mean 0.016 eV in r²SCAN+rVV10 (1.4% of their mean size), by 0.009 eV or less in HSE06-D3(BJ) and RPBE (under 1%), and by 0.031 eV in rev-vdW-DF2 (3%). In the 38 quickest of 64 cases that were repeated whole, r²SCAN+rVV10's values differed by a median 0.013 eV (1%). But three of those searches ended with another path or site, and had values up to fourfold, or 1.5 eV, apart. RPBE has no dispersion term, so can put a state that dispersion binds, as it does a large adsorbed molecule, far too high. The methods' agreement is therefore also counted without it."], "members": [{"member": "Al", "note": "Its own record lists a doubt. It counts from the gas bound at another site.", "r²SCAN+rVV10": 0.99, "HSE06-D3(BJ)": 1.04, "rev-vdW-DF2": 0.94, "RPBE": 0.85}, {"member": "Ga", "note": "Its own record lists a doubt. It counts from the gas bound at another site.", "r²SCAN+rVV10": 1.22, "HSE06-D3(BJ)": 1.3, "rev-vdW-DF2": 1.21, "RPBE": 1.19}, {"member": "In", "note": "Its own record lists a doubt. It counts from the gas bound at another site.", "r²SCAN+rVV10": 1.17, "HSE06-D3(BJ)": 1.26, "rev-vdW-DF2": 1.18, "RPBE": 1.13}], "agreement": {"margin": 0.03, "all methods but RPBE": {"on_each_member's_sign": {"agree": 3, "disagree": 0}, "on_each_pair's_order": {"agree": 2, "disagree": 0, "too_close_to_tell": 1}}, "all methods": {"on_each_member's_sign": {"agree": 3, "disagree": 0}, "on_each_pair's_order": {"agree": 2, "disagree": 0, "too_close_to_tell": 1}}, "HSE06-D3(BJ) against r²SCAN+rVV10": {"on_each_member's_sign": {"agree": 3, "disagree": 0}, "on_each_pair's_order": {"agree": 3, "disagree": 0}, "mean_difference": 0.0733, "mean_absolute_difference_as_percent_of_the_mean_size": 6.5, "mean_absolute_difference_in_changes_between_members_as_percent_of_their_mean_size": 17.4}, "rev-vdW-DF2 against r²SCAN+rVV10": {"on_each_member's_sign": {"agree": 3, "disagree": 0}, "on_each_pair's_order": {"agree": 2, "disagree": 0, "too_close_to_tell": 1}, "mean_difference": -0.0167, "mean_absolute_difference_as_percent_of_the_mean_size": 2.1, "mean_absolute_difference_in_changes_between_members_as_percent_of_their_mean_size": 26.1}, "RPBE against r²SCAN+rVV10": {"on_each_member's_sign": {"agree": 3, "disagree": 0}, "on_each_pair's_order": {"agree": 3, "disagree": 0}, "mean_difference": -0.07, "mean_absolute_difference_as_percent_of_the_mean_size": 6.2, "mean_absolute_difference_in_changes_between_members_as_percent_of_their_mean_size": 47.8}}}, {"quantity": "the largest rise on the whole way from the reactants to the products, any desorption included, in eV", "methods_and_checks": ["Plane-wave PAW DFT on slabs in VASP 6.6.1, with no zero-point terms. A learned potential proposed the structures, r²SCAN+rVV10 converged them, and any other method is a single point on those. This sort of step missed our check against measurements. Against 4 measured apparent activation energies, of silanes with silica's OH and of water with Al–CH₃, with zero-point terms added, r²SCAN+rVV10 was off by 0.27 eV on average (31% of their mean size), and too low in 2. On the same structures the error was 0.26 eV (30%) in HSE06-D3(BJ), 0.28 eV (33%) in rev-vdW-DF2, 0.48 eV (56%) in RPBE. Of 5 differences over 0.3 eV between those cases, r²SCAN+rVV10 had the right sign in 3, and was off by 0.45 eV (55%) on average. One reference was measured in supercritical CO₂, and one is our slope through two measured rates. No barrier of a metal precursor, or on a nitride, was checked. As a rough test of energies, one molecule's ligand exchanges in r²SCAN+rVV10 released this share of a whole cycle's measured heat, which includes the film's condensation: 72% for Al₂O₃. These checks, and any counts of repeated searches, are from calculations in our DFT code, another code. On our DFT code's structures for 81 cases, VASP's barriers and energies differed from that code's by a mean 0.016 eV in r²SCAN+rVV10 (1.4% of their mean size), by 0.009 eV or less in HSE06-D3(BJ) and RPBE (under 1%), and by 0.031 eV in rev-vdW-DF2 (3%). In the 38 quickest of 64 cases that were repeated whole, r²SCAN+rVV10's values differed by a median 0.013 eV (1%). But three of those searches ended with another path or site, and had values up to fourfold, or 1.5 eV, apart. RPBE has no dispersion term, so can put a state that dispersion binds, as it does a large adsorbed molecule, far too high. The methods' agreement is therefore also counted without it."], "members": [{"member": "Al", "note": "Its own record lists a doubt. It counts from the gas bound at another site.", "r²SCAN+rVV10": 0.99, "HSE06-D3(BJ)": 1.04, "rev-vdW-DF2": 0.94, "RPBE": 0.85}, {"member": "Ga", "note": "Its own record lists a doubt. It counts from the gas bound at another site.", "r²SCAN+rVV10": 1.22, "HSE06-D3(BJ)": 1.3, "rev-vdW-DF2": 1.21, "RPBE": 1.19}, {"member": "In", "note": "Its own record lists a doubt. It counts from the gas bound at another site.", "r²SCAN+rVV10": 1.17, "HSE06-D3(BJ)": 1.26, "rev-vdW-DF2": 1.18, "RPBE": 1.13}], "agreement": {"margin": 0.03, "all methods but RPBE": {"on_each_member's_sign": {"agree": 3, "disagree": 0}, "on_each_pair's_order": {"agree": 2, "disagree": 0, "too_close_to_tell": 1}}, "all methods": {"on_each_member's_sign": {"agree": 3, "disagree": 0}, "on_each_pair's_order": {"agree": 2, "disagree": 0, "too_close_to_tell": 1}}, "HSE06-D3(BJ) against r²SCAN+rVV10": {"on_each_member's_sign": {"agree": 3, "disagree": 0}, "on_each_pair's_order": {"agree": 3, "disagree": 0}, "mean_difference": 0.0733, "mean_absolute_difference_as_percent_of_the_mean_size": 6.5, "mean_absolute_difference_in_changes_between_members_as_percent_of_their_mean_size": 17.4}, "rev-vdW-DF2 against r²SCAN+rVV10": {"on_each_member's_sign": {"agree": 3, "disagree": 0}, "on_each_pair's_order": {"agree": 2, "disagree": 0, "too_close_to_tell": 1}, "mean_difference": -0.0167, "mean_absolute_difference_as_percent_of_the_mean_size": 2.1, "mean_absolute_difference_in_changes_between_members_as_percent_of_their_mean_size": 26.1}, "RPBE against r²SCAN+rVV10": {"on_each_member's_sign": {"agree": 3, "disagree": 0}, "on_each_pair's_order": {"agree": 3, "disagree": 0}, "mean_difference": -0.07, "mean_absolute_difference_as_percent_of_the_mean_size": 6.2, "mean_absolute_difference_in_changes_between_members_as_percent_of_their_mean_size": 47.8}}}, {"quantity": "the saddle's energy from the gas, in eV", "methods_and_checks": ["Plane-wave PAW DFT on slabs in VASP 6.6.1, with no zero-point terms. A learned potential proposed the structures, r²SCAN+rVV10 converged them, and any other method is a single point on those. This sort of step missed our check against measurements. Against 4 measured apparent activation energies, of silanes with silica's OH and of water with Al–CH₃, with zero-point terms added, r²SCAN+rVV10 was off by 0.27 eV on average (31% of their mean size), and too low in 2. On the same structures the error was 0.26 eV (30%) in HSE06-D3(BJ), 0.28 eV (33%) in rev-vdW-DF2, 0.48 eV (56%) in RPBE. Of 5 differences over 0.3 eV between those cases, r²SCAN+rVV10 had the right sign in 3, and was off by 0.45 eV (55%) on average. One reference was measured in supercritical CO₂, and one is our slope through two measured rates. No barrier of a metal precursor, or on a nitride, was checked. As a rough test of energies, one molecule's ligand exchanges in r²SCAN+rVV10 released this share of a whole cycle's measured heat, which includes the film's condensation: 72% for Al₂O₃. These checks, and any counts of repeated searches, are from calculations in our DFT code, another code. On our DFT code's structures for 81 cases, VASP's barriers and energies differed from that code's by a mean 0.016 eV in r²SCAN+rVV10 (1.4% of their mean size), by 0.009 eV or less in HSE06-D3(BJ) and RPBE (under 1%), and by 0.031 eV in rev-vdW-DF2 (3%). In the 38 quickest of 64 cases that were repeated whole, r²SCAN+rVV10's values differed by a median 0.013 eV (1%). But three of those searches ended with another path or site, and had values up to fourfold, or 1.5 eV, apart. RPBE has no dispersion term, so can put a state that dispersion binds, as it does a large adsorbed molecule, far too high. The methods' agreement is therefore also counted without it."], "members": [{"member": "Al", "note": "Its own record lists a doubt.", "r²SCAN+rVV10": -0.46, "HSE06-D3(BJ)": -0.3, "rev-vdW-DF2": -0.34, "RPBE": 0.15}, {"member": "Ga", "note": "Its own record lists a doubt.", "r²SCAN+rVV10": -0.21, "HSE06-D3(BJ)": -0.03, "rev-vdW-DF2": -0.07, "RPBE": 0.45}, {"member": "In", "note": "Its own record lists a doubt.", "r²SCAN+rVV10": -0.25, "HSE06-D3(BJ)": -0.05, "rev-vdW-DF2": -0.08, "RPBE": 0.44}], "agreement": {"margin": 0.03, "all methods but RPBE": {"on_each_member's_sign": {"agree": 2, "disagree": 0, "too_close_to_tell": 1}, "on_each_pair's_order": {"agree": 2, "disagree": 0, "too_close_to_tell": 1}}, "all methods": {"on_each_member's_sign": {"agree": 0, "disagree": 3}, "on_each_pair's_order": {"agree": 2, "disagree": 0, "too_close_to_tell": 1}}, "HSE06-D3(BJ) against r²SCAN+rVV10": {"on_each_member's_sign": {"agree": 2, "disagree": 0, "too_close_to_tell": 1}, "on_each_pair's_order": {"agree": 2, "disagree": 0, "too_close_to_tell": 1}, "mean_difference": 0.18, "mean_absolute_difference_as_percent_of_the_mean_size": 58.7, "mean_absolute_difference_in_changes_between_members_as_percent_of_their_mean_size": 16.0}, "rev-vdW-DF2 against r²SCAN+rVV10": {"on_each_member's_sign": {"agree": 3, "disagree": 0}, "on_each_pair's_order": {"agree": 2, "disagree": 0, "too_close_to_tell": 1}, "mean_difference": 0.143, "mean_absolute_difference_as_percent_of_the_mean_size": 46.7, "mean_absolute_difference_in_changes_between_members_as_percent_of_their_mean_size": 20.0}, "RPBE against r²SCAN+rVV10": {"on_each_member's_sign": {"agree": 0, "disagree": 3}, "on_each_pair's_order": {"agree": 2, "disagree": 0, "too_close_to_tell": 1}, "mean_difference": 0.653, "mean_absolute_difference_as_percent_of_the_mean_size": 213.0, "mean_absolute_difference_in_changes_between_members_as_percent_of_their_mean_size": 32.0}}}, {"quantity": "the adsorption energy, in eV", "methods_and_checks": ["Plane-wave PAW DFT on slabs in VASP 6.6.1, with no zero-point terms. A learned potential proposed the structures, r²SCAN+rVV10 converged them, and any other method is a single point on those. This sort of step missed our check against measurements. Against 4 measured apparent activation energies, of silanes with silica's OH and of water with Al–CH₃, with zero-point terms added, r²SCAN+rVV10 was off by 0.27 eV on average (31% of their mean size), and too low in 2. On the same structures the error was 0.26 eV (30%) in HSE06-D3(BJ), 0.28 eV (33%) in rev-vdW-DF2, 0.48 eV (56%) in RPBE. Of 5 differences over 0.3 eV between those cases, r²SCAN+rVV10 had the right sign in 3, and was off by 0.45 eV (55%) on average. One reference was measured in supercritical CO₂, and one is our slope through two measured rates. No barrier of a metal precursor, or on a nitride, was checked. As a rough test of energies, one molecule's ligand exchanges in r²SCAN+rVV10 released this share of a whole cycle's measured heat, which includes the film's condensation: 72% for Al₂O₃. These checks, and any counts of repeated searches, are from calculations in our DFT code, another code. On our DFT code's structures for 81 cases, VASP's barriers and energies differed from that code's by a mean 0.016 eV in r²SCAN+rVV10 (1.4% of their mean size), by 0.009 eV or less in HSE06-D3(BJ) and RPBE (under 1%), and by 0.031 eV in rev-vdW-DF2 (3%). In the 38 quickest of 64 cases that were repeated whole, r²SCAN+rVV10's values differed by a median 0.013 eV (1%). But three of those searches ended with another path or site, and had values up to fourfold, or 1.5 eV, apart. RPBE has no dispersion term, so can put a state that dispersion binds, as it does a large adsorbed molecule, far too high. The methods' agreement is therefore also counted without it."], "members": [{"member": "Al", "note": "Its own record lists a doubt.", "r²SCAN+rVV10": -1.44, "HSE06-D3(BJ)": -1.34, "rev-vdW-DF2": -1.28, "RPBE": -0.7}, {"member": "Ga", "note": "Its own record lists a doubt.", "r²SCAN+rVV10": -1.43, "HSE06-D3(BJ)": -1.34, "rev-vdW-DF2": -1.27, "RPBE": -0.73}, {"member": "In", "note": "Its own record lists a doubt.", "r²SCAN+rVV10": -1.42, "HSE06-D3(BJ)": -1.31, "rev-vdW-DF2": -1.26, "RPBE": -0.69}], "agreement": {"margin": 0.03, "all methods but RPBE": {"on_each_member's_sign": {"agree": 3, "disagree": 0}, "on_each_pair's_order": {"agree": 0, "disagree": 0, "too_close_to_tell": 3}}, "all methods": {"on_each_member's_sign": {"agree": 3, "disagree": 0}, "on_each_pair's_order": {"agree": 0, "disagree": 0, "too_close_to_tell": 3}}, "HSE06-D3(BJ) against r²SCAN+rVV10": {"on_each_member's_sign": {"agree": 3, "disagree": 0}, "on_each_pair's_order": {"agree": 0, "disagree": 0, "too_close_to_tell": 3}, "mean_difference": 0.1, "mean_absolute_difference_as_percent_of_the_mean_size": 7.0, "mean_absolute_difference_in_changes_between_members_as_percent_of_their_mean_size": null}, "rev-vdW-DF2 against r²SCAN+rVV10": {"on_each_member's_sign": {"agree": 3, "disagree": 0}, "on_each_pair's_order": {"agree": 0, "disagree": 0, "too_close_to_tell": 3}, "mean_difference": 0.16, "mean_absolute_difference_as_percent_of_the_mean_size": 11.2, "mean_absolute_difference_in_changes_between_members_as_percent_of_their_mean_size": null}, "RPBE against r²SCAN+rVV10": {"on_each_member's_sign": {"agree": 3, "disagree": 0}, "on_each_pair's_order": {"agree": 0, "disagree": 0, "too_close_to_tell": 3}, "mean_difference": 0.723, "mean_absolute_difference_as_percent_of_the_mean_size": 50.6, "mean_absolute_difference_in_changes_between_members_as_percent_of_their_mean_size": null}}}, {"quantity": "the reaction energy, in eV", "methods_and_checks": ["Plane-wave PAW DFT on slabs in VASP 6.6.1, with no zero-point terms. A learned potential proposed the structures, r²SCAN+rVV10 converged them, and any other method is a single point on those. This sort of step missed our check against measurements. Against 4 measured apparent activation energies, of silanes with silica's OH and of water with Al–CH₃, with zero-point terms added, r²SCAN+rVV10 was off by 0.27 eV on average (31% of their mean size), and too low in 2. On the same structures the error was 0.26 eV (30%) in HSE06-D3(BJ), 0.28 eV (33%) in rev-vdW-DF2, 0.48 eV (56%) in RPBE. Of 5 differences over 0.3 eV between those cases, r²SCAN+rVV10 had the right sign in 3, and was off by 0.45 eV (55%) on average. One reference was measured in supercritical CO₂, and one is our slope through two measured rates. No barrier of a metal precursor, or on a nitride, was checked. As a rough test of energies, one molecule's ligand exchanges in r²SCAN+rVV10 released this share of a whole cycle's measured heat, which includes the film's condensation: 72% for Al₂O₃. These checks, and any counts of repeated searches, are from calculations in our DFT code, another code. On our DFT code's structures for 81 cases, VASP's barriers and energies differed from that code's by a mean 0.016 eV in r²SCAN+rVV10 (1.4% of their mean size), by 0.009 eV or less in HSE06-D3(BJ) and RPBE (under 1%), and by 0.031 eV in rev-vdW-DF2 (3%). In the 38 quickest of 64 cases that were repeated whole, r²SCAN+rVV10's values differed by a median 0.013 eV (1%). But three of those searches ended with another path or site, and had values up to fourfold, or 1.5 eV, apart. RPBE has no dispersion term, so can put a state that dispersion binds, as it does a large adsorbed molecule, far too high. The methods' agreement is therefore also counted without it."], "members": [{"member": "Al", "note": "Its own record lists a doubt.", "r²SCAN+rVV10": -2.34, "HSE06-D3(BJ)": -2.18, "rev-vdW-DF2": -2.23, "RPBE": -2.18}, {"member": "Ga", "note": "Its own record lists a doubt.", "r²SCAN+rVV10": -1.75, "HSE06-D3(BJ)": -1.59, "rev-vdW-DF2": -1.63, "RPBE": -1.56}, {"member": "In", "note": "Its own record lists a doubt.", "r²SCAN+rVV10": -1.68, "HSE06-D3(BJ)": -1.48, "rev-vdW-DF2": -1.53, "RPBE": -1.44}], "agreement": {"margin": 0.03, "all methods but RPBE": {"on_each_member's_sign": {"agree": 3, "disagree": 0}, "on_each_pair's_order": {"agree": 3, "disagree": 0}}, "all methods": {"on_each_member's_sign": {"agree": 3, "disagree": 0}, "on_each_pair's_order": {"agree": 3, "disagree": 0}}, "HSE06-D3(BJ) against r²SCAN+rVV10": {"on_each_member's_sign": {"agree": 3, "disagree": 0}, "on_each_pair's_order": {"agree": 3, "disagree": 0}, "mean_difference": 0.173, "mean_absolute_difference_as_percent_of_the_mean_size": 9.0, "mean_absolute_difference_in_changes_between_members_as_percent_of_their_mean_size": 6.1}, "rev-vdW-DF2 against r²SCAN+rVV10": {"on_each_member's_sign": {"agree": 3, "disagree": 0}, "on_each_pair's_order": {"agree": 3, "disagree": 0}, "mean_difference": 0.127, "mean_absolute_difference_as_percent_of_the_mean_size": 6.6, "mean_absolute_difference_in_changes_between_members_as_percent_of_their_mean_size": 6.1}, "RPBE against r²SCAN+rVV10": {"on_each_member's_sign": {"agree": 3, "disagree": 0}, "on_each_pair's_order": {"agree": 3, "disagree": 0}, "mean_difference": 0.197, "mean_absolute_difference_as_percent_of_the_mean_size": 10.2, "mean_absolute_difference_in_changes_between_members_as_percent_of_their_mean_size": 12.1}}}]}